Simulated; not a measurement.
{"series": "dissociative adsorption, as the strain changes (reaction: Si₂H₆(g) → Si₂H₅* + H*; crystal: Ge; face: (001)-2×1; cover of the other sites: none; at the two atoms of one dimer (bare Ge and bare Ge))", "what_changes": "the strain", "about": "These values are gathered from the members' own records, and the series may have further members that aren't given here. A pair of members is compared in the methods that have both. The methods disagree on it if two put it in opposite orders, each by more than any stated margin, and it's otherwise too close to tell if one is within that margin. Signs are counted likewise. A percentage is null where the mean size is within the margin. Agreement between methods doesn't show that they're right.", "quantities": [{"quantity": "the barrier from the lowest earlier minimum on the surface to the saddle, in eV", "methods_and_checks": ["Plane-wave PAW DFT on slabs in the DFT code, with no zero-point terms. A learned potential proposed the structures, r²SCAN+rVV10 converged them, and any other method is a single point on those. This sort of step missed our check against measurements. Against 3 measured activation energies of hydrides' and HCl's sticking on Si(001) and Ge(001), with zero-point terms added and the lowest of our mechanisms for each, r²SCAN+rVV10 was off by 0.33 eV on average (98% of their mean size), and too low in each. On the same structures the error was 0.26 eV (77%) in HSE06-D3(BJ), 0.21 eV (62%) in rev-vdW-DF2, 0.19 eV (57%) in RPBE. An apparent activation energy of sticking is only a rough measure of the saddle's energy from the gas. RPBE has no dispersion term, so can put a state that dispersion binds, as it does a large adsorbed molecule, far too high. The methods' agreement is therefore also counted without it."], "members": [{"member": "strained by −3.0% in its plane", "r²SCAN+rVV10": 0.51, "HSE06-D3(BJ)": 0.63, "rev-vdW-DF2": 0.56, "RPBE": 0.37}, {"member": "strained by −1.5% in its plane", "r²SCAN+rVV10": 0.5, "HSE06-D3(BJ)": 0.66, "rev-vdW-DF2": 0.59, "RPBE": 0.38}, {"member": "none", "r²SCAN+rVV10": 0.49, "HSE06-D3(BJ)": 0.63, "rev-vdW-DF2": 0.57, "RPBE": 0.33}, {"member": "strained by +1.5% in its plane", "r²SCAN+rVV10": 0.46, "HSE06-D3(BJ)": 0.6, "rev-vdW-DF2": 0.55, "RPBE": 0.3}], "agreement": {"margin": 0.03, "all methods but RPBE": {"on_each_member's_sign": {"agree": 4, "disagree": 0}, "on_each_pair's_order": {"agree": 1, "disagree": 0, "too_close_to_tell": 5}}, "all methods": {"on_each_member's_sign": {"agree": 4, "disagree": 0}, "on_each_pair's_order": {"agree": 1, "disagree": 0, "too_close_to_tell": 5}}, "HSE06-D3(BJ) against r²SCAN+rVV10": {"on_each_member's_sign": {"agree": 4, "disagree": 0}, "on_each_pair's_order": {"agree": 1, "disagree": 0, "too_close_to_tell": 5}, "mean_difference": 0.14, "mean_absolute_difference_as_percent_of_the_mean_size": 28.6, "mean_absolute_difference_in_changes_between_members_as_percent_of_their_mean_size": null}, "rev-vdW-DF2 against r²SCAN+rVV10": {"on_each_member's_sign": {"agree": 4, "disagree": 0}, "on_each_pair's_order": {"agree": 1, "disagree": 0, "too_close_to_tell": 5}, "mean_difference": 0.0775, "mean_absolute_difference_as_percent_of_the_mean_size": 15.8, "mean_absolute_difference_in_changes_between_members_as_percent_of_their_mean_size": null}, "RPBE against r²SCAN+rVV10": {"on_each_member's_sign": {"agree": 4, "disagree": 0}, "on_each_pair's_order": {"agree": 2, "disagree": 0, "too_close_to_tell": 4}, "mean_difference": -0.145, "mean_absolute_difference_as_percent_of_the_mean_size": 29.6, "mean_absolute_difference_in_changes_between_members_as_percent_of_their_mean_size": null}}}, {"quantity": "the largest rise on the whole way from the reactants to the products, any desorption included, in eV", "methods_and_checks": ["Plane-wave PAW DFT on slabs in the DFT code, with no zero-point terms. A learned potential proposed the structures, r²SCAN+rVV10 converged them, and any other method is a single point on those. This sort of step missed our check against measurements. Against 3 measured activation energies of hydrides' and HCl's sticking on Si(001) and Ge(001), with zero-point terms added and the lowest of our mechanisms for each, r²SCAN+rVV10 was off by 0.33 eV on average (98% of their mean size), and too low in each. On the same structures the error was 0.26 eV (77%) in HSE06-D3(BJ), 0.21 eV (62%) in rev-vdW-DF2, 0.19 eV (57%) in RPBE. An apparent activation energy of sticking is only a rough measure of the saddle's energy from the gas. RPBE has no dispersion term, so can put a state that dispersion binds, as it does a large adsorbed molecule, far too high. The methods' agreement is therefore also counted without it."], "members": [{"member": "strained by −3.0% in its plane", "r²SCAN+rVV10": 0.51, "HSE06-D3(BJ)": 0.63, "rev-vdW-DF2": 0.56, "RPBE": 0.84}, {"member": "strained by −1.5% in its plane", "r²SCAN+rVV10": 0.5, "HSE06-D3(BJ)": 0.66, "rev-vdW-DF2": 0.59, "RPBE": 0.81}, {"member": "none", "r²SCAN+rVV10": 0.49, "HSE06-D3(BJ)": 0.63, "rev-vdW-DF2": 0.57, "RPBE": 0.72}, {"member": "strained by +1.5% in its plane", "r²SCAN+rVV10": 0.46, "HSE06-D3(BJ)": 0.6, "rev-vdW-DF2": 0.55, "RPBE": 0.67}], "agreement": {"margin": 0.03, "all methods but RPBE": {"on_each_member's_sign": {"agree": 4, "disagree": 0}, "on_each_pair's_order": {"agree": 1, "disagree": 0, "too_close_to_tell": 5}}, "all methods": {"on_each_member's_sign": {"agree": 4, "disagree": 0}, "on_each_pair's_order": {"agree": 1, "disagree": 0, "too_close_to_tell": 5}}, "HSE06-D3(BJ) against r²SCAN+rVV10": {"on_each_member's_sign": {"agree": 4, "disagree": 0}, "on_each_pair's_order": {"agree": 1, "disagree": 0, "too_close_to_tell": 5}, "mean_difference": 0.14, "mean_absolute_difference_as_percent_of_the_mean_size": 28.6, "mean_absolute_difference_in_changes_between_members_as_percent_of_their_mean_size": null}, "rev-vdW-DF2 against r²SCAN+rVV10": {"on_each_member's_sign": {"agree": 4, "disagree": 0}, "on_each_pair's_order": {"agree": 1, "disagree": 0, "too_close_to_tell": 5}, "mean_difference": 0.0775, "mean_absolute_difference_as_percent_of_the_mean_size": 15.8, "mean_absolute_difference_in_changes_between_members_as_percent_of_their_mean_size": null}, "RPBE against r²SCAN+rVV10": {"on_each_member's_sign": {"agree": 4, "disagree": 0}, "on_each_pair's_order": {"agree": 2, "disagree": 0, "too_close_to_tell": 4}, "mean_difference": 0.27, "mean_absolute_difference_as_percent_of_the_mean_size": 55.1, "mean_absolute_difference_in_changes_between_members_as_percent_of_their_mean_size": null}}}, {"quantity": "the saddle's energy from the gas, in eV", "methods_and_checks": ["Plane-wave PAW DFT on slabs in the DFT code, with no zero-point terms. A learned potential proposed the structures, r²SCAN+rVV10 converged them, and any other method is a single point on those. This sort of step missed our check against measurements. Against 3 measured activation energies of hydrides' and HCl's sticking on Si(001) and Ge(001), with zero-point terms added and the lowest of our mechanisms for each, r²SCAN+rVV10 was off by 0.33 eV on average (98% of their mean size), and too low in each. On the same structures the error was 0.26 eV (77%) in HSE06-D3(BJ), 0.21 eV (62%) in rev-vdW-DF2, 0.19 eV (57%) in RPBE. An apparent activation energy of sticking is only a rough measure of the saddle's energy from the gas. RPBE has no dispersion term, so can put a state that dispersion binds, as it does a large adsorbed molecule, far too high. The methods' agreement is therefore also counted without it."], "members": [{"member": "strained by −3.0% in its plane", "r²SCAN+rVV10": -0.01, "HSE06-D3(BJ)": -0.14, "rev-vdW-DF2": 0.17, "RPBE": 0.84}, {"member": "strained by −1.5% in its plane", "r²SCAN+rVV10": -0.03, "HSE06-D3(BJ)": -0.11, "rev-vdW-DF2": 0.18, "RPBE": 0.81}, {"member": "none", "r²SCAN+rVV10": -0.06, "HSE06-D3(BJ)": -0.13, "rev-vdW-DF2": 0.14, "RPBE": 0.72}, {"member": "strained by +1.5% in its plane", "r²SCAN+rVV10": -0.09, "HSE06-D3(BJ)": -0.15, "rev-vdW-DF2": 0.11, "RPBE": 0.67}], "agreement": {"margin": 0.03, "all methods but RPBE": {"on_each_member's_sign": {"agree": 0, "disagree": 4}, "on_each_pair's_order": {"agree": 1, "disagree": 0, "too_close_to_tell": 5}}, "all methods": {"on_each_member's_sign": {"agree": 0, "disagree": 4}, "on_each_pair's_order": {"agree": 1, "disagree": 0, "too_close_to_tell": 5}}, "HSE06-D3(BJ) against r²SCAN+rVV10": {"on_each_member's_sign": {"agree": 2, "disagree": 0, "too_close_to_tell": 2}, "on_each_pair's_order": {"agree": 1, "disagree": 0, "too_close_to_tell": 5}, "mean_difference": -0.085, "mean_absolute_difference_as_percent_of_the_mean_size": 178.9, "mean_absolute_difference_in_changes_between_members_as_percent_of_their_mean_size": 81.5}, "rev-vdW-DF2 against r²SCAN+rVV10": {"on_each_member's_sign": {"agree": 0, "disagree": 2, "too_close_to_tell": 2}, "on_each_pair's_order": {"agree": 2, "disagree": 0, "too_close_to_tell": 4}, "mean_difference": 0.198, "mean_absolute_difference_as_percent_of_the_mean_size": 415.8, "mean_absolute_difference_in_changes_between_members_as_percent_of_their_mean_size": 33.3}, "RPBE against r²SCAN+rVV10": {"on_each_member's_sign": {"agree": 0, "disagree": 2, "too_close_to_tell": 2}, "on_each_pair's_order": {"agree": 3, "disagree": 0, "too_close_to_tell": 3}, "mean_difference": 0.807, "mean_absolute_difference_as_percent_of_the_mean_size": 1700.0, "mean_absolute_difference_in_changes_between_members_as_percent_of_their_mean_size": 122.2}}}, {"quantity": "the adsorption energy, in eV", "methods_and_checks": ["Plane-wave PAW DFT on slabs in the DFT code, with no zero-point terms. A learned potential proposed the structures, r²SCAN+rVV10 converged them, and any other method is a single point on those. This sort of step missed our check against measurements. Against 3 measured activation energies of hydrides' and HCl's sticking on Si(001) and Ge(001), with zero-point terms added and the lowest of our mechanisms for each, r²SCAN+rVV10 was off by 0.33 eV on average (98% of their mean size), and too low in each. On the same structures the error was 0.26 eV (77%) in HSE06-D3(BJ), 0.21 eV (62%) in rev-vdW-DF2, 0.19 eV (57%) in RPBE. An apparent activation energy of sticking is only a rough measure of the saddle's energy from the gas. RPBE has no dispersion term, so can put a state that dispersion binds, as it does a large adsorbed molecule, far too high. The methods' agreement is therefore also counted without it."], "members": [{"member": "strained by −3.0% in its plane", "r²SCAN+rVV10": -0.52, "HSE06-D3(BJ)": -0.76, "rev-vdW-DF2": -0.39, "RPBE": 0.47}, {"member": "strained by −1.5% in its plane", "r²SCAN+rVV10": -0.53, "HSE06-D3(BJ)": -0.76, "rev-vdW-DF2": -0.41, "RPBE": 0.43}, {"member": "none", "r²SCAN+rVV10": -0.54, "HSE06-D3(BJ)": -0.75, "rev-vdW-DF2": -0.43, "RPBE": 0.39}, {"member": "strained by +1.5% in its plane", "r²SCAN+rVV10": -0.55, "HSE06-D3(BJ)": -0.75, "rev-vdW-DF2": -0.45, "RPBE": 0.37}], "agreement": {"margin": 0.03, "all methods but RPBE": {"on_each_member's_sign": {"agree": 4, "disagree": 0}, "on_each_pair's_order": {"agree": 0, "disagree": 0, "too_close_to_tell": 6}}, "all methods": {"on_each_member's_sign": {"agree": 0, "disagree": 4}, "on_each_pair's_order": {"agree": 0, "disagree": 0, "too_close_to_tell": 6}}, "HSE06-D3(BJ) against r²SCAN+rVV10": {"on_each_member's_sign": {"agree": 4, "disagree": 0}, "on_each_pair's_order": {"agree": 0, "disagree": 0, "too_close_to_tell": 6}, "mean_difference": -0.22, "mean_absolute_difference_as_percent_of_the_mean_size": 41.1, "mean_absolute_difference_in_changes_between_members_as_percent_of_their_mean_size": null}, "rev-vdW-DF2 against r²SCAN+rVV10": {"on_each_member's_sign": {"agree": 4, "disagree": 0}, "on_each_pair's_order": {"agree": 0, "disagree": 0, "too_close_to_tell": 6}, "mean_difference": 0.115, "mean_absolute_difference_as_percent_of_the_mean_size": 21.5, "mean_absolute_difference_in_changes_between_members_as_percent_of_their_mean_size": null}, "RPBE against r²SCAN+rVV10": {"on_each_member's_sign": {"agree": 0, "disagree": 4}, "on_each_pair's_order": {"agree": 0, "disagree": 0, "too_close_to_tell": 6}, "mean_difference": 0.95, "mean_absolute_difference_as_percent_of_the_mean_size": 177.6, "mean_absolute_difference_in_changes_between_members_as_percent_of_their_mean_size": null}}}, {"quantity": "the reaction energy, in eV", "methods_and_checks": ["Plane-wave PAW DFT on slabs in the DFT code, with no zero-point terms. A learned potential proposed the structures, r²SCAN+rVV10 converged them, and any other method is a single point on those. This sort of step missed our check against measurements. Against 3 measured activation energies of hydrides' and HCl's sticking on Si(001) and Ge(001), with zero-point terms added and the lowest of our mechanisms for each, r²SCAN+rVV10 was off by 0.33 eV on average (98% of their mean size), and too low in each. On the same structures the error was 0.26 eV (77%) in HSE06-D3(BJ), 0.21 eV (62%) in rev-vdW-DF2, 0.19 eV (57%) in RPBE. An apparent activation energy of sticking is only a rough measure of the saddle's energy from the gas. RPBE has no dispersion term, so can put a state that dispersion binds, as it does a large adsorbed molecule, far too high. The methods' agreement is therefore also counted without it."], "members": [{"member": "strained by −3.0% in its plane", "r²SCAN+rVV10": -1.76, "HSE06-D3(BJ)": -1.93, "rev-vdW-DF2": -1.34, "RPBE": -0.64}, {"member": "strained by −1.5% in its plane", "r²SCAN+rVV10": -1.78, "HSE06-D3(BJ)": -1.94, "rev-vdW-DF2": -1.36, "RPBE": -0.68}, {"member": "none", "r²SCAN+rVV10": -1.79, "HSE06-D3(BJ)": -1.95, "rev-vdW-DF2": -1.41, "RPBE": -0.78}, {"member": "strained by +1.5% in its plane", "r²SCAN+rVV10": -1.8, "HSE06-D3(BJ)": -1.95, "rev-vdW-DF2": -1.41, "RPBE": -0.79}], "agreement": {"margin": 0.03, "all methods but RPBE": {"on_each_member's_sign": {"agree": 4, "disagree": 0}, "on_each_pair's_order": {"agree": 0, "disagree": 0, "too_close_to_tell": 6}}, "all methods": {"on_each_member's_sign": {"agree": 4, "disagree": 0}, "on_each_pair's_order": {"agree": 0, "disagree": 0, "too_close_to_tell": 6}}, "HSE06-D3(BJ) against r²SCAN+rVV10": {"on_each_member's_sign": {"agree": 4, "disagree": 0}, "on_each_pair's_order": {"agree": 0, "disagree": 0, "too_close_to_tell": 6}, "mean_difference": -0.16, "mean_absolute_difference_as_percent_of_the_mean_size": 9.0, "mean_absolute_difference_in_changes_between_members_as_percent_of_their_mean_size": null}, "rev-vdW-DF2 against r²SCAN+rVV10": {"on_each_member's_sign": {"agree": 4, "disagree": 0}, "on_each_pair's_order": {"agree": 1, "disagree": 0, "too_close_to_tell": 5}, "mean_difference": 0.403, "mean_absolute_difference_as_percent_of_the_mean_size": 22.6, "mean_absolute_difference_in_changes_between_members_as_percent_of_their_mean_size": null}, "RPBE against r²SCAN+rVV10": {"on_each_member's_sign": {"agree": 4, "disagree": 0}, "on_each_pair's_order": {"agree": 1, "disagree": 0, "too_close_to_tell": 5}, "mean_difference": 1.06, "mean_absolute_difference_as_percent_of_the_mean_size": 59.5, "mean_absolute_difference_in_changes_between_members_as_percent_of_their_mean_size": null}}}]}